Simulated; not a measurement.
{"formula": "SrCuSb", "space_group": "P6_3/mmc", "property": "self-trapping of a carrier as a small polaron", "of": {"carrier": "hole"}, "method": {"name": "r²SCAN+rVV10 supercell at one k-point, searched from several distortions in PBEsol, with the carrier's self-interaction avoided by taking its energy from an orbital of the distorted, neutral cell and its forces from a run with a twentieth of it", "program": "VASP 6.6.1, with our DFT code for the permittivities", "known_error": "In 34 cases in oxides and halides, of which only three were free holes, it agreed with measurement on whether a carrier traps itself."}, "notes": ["A starting distortion around a single atom was calculated for Cu and Sb, and for no other element.", "The values leave out spin–orbit coupling."], "caution": "The crystal's structure or ground state is in some doubt; see the notes after the results.", "values": {"trapping_energy_eV": 0.0}, "structure": {"cell": {"a": 4.494, "c": 8.806}, "sites": [["Sr", "2a", 0, 0, 0], ["Cu", "2c", "1/3", "2/3", 0.25], ["Sb", "2d", "1/3", "2/3", 0.75]], "relaxed_in": "r²SCAN+rVV10", "starting_structure": "a calculated one from the Materials Project"}, "ground_state": {"method": "r²SCAN+rVV10", "program": "our DFT code", "energy_above_hull_meV_per_atom": 0, "magnetic_order": "none"}, "notes_on_the_results": {"notes": ["The supercell has 48 atoms, and its images lie 11.8 Å apart. In that cell, at one mean-value k-point, away from Γ, VASP relaxed two starting distortions with PBEsol, in which none bound the hole, and then the likeliest of them with r²SCAN+rVV10. In r²SCAN+rVV10, at that k-point, the undistorted cell's highest filled orbital is 53% on Cu, 39% on Sb and 8% on Sr, counting only what lies within spheres about the atoms.", "No self-trapped hole was found. From the likeliest starting structure it spread too far to count as localised in both functionals, even when the forces that it exerts on the atoms were artificially increased. So the trapping energy is given as 0. A large polaron, wider than the cell, isn't ruled out.", "The remaining notes are on the crystal's structure and ground state.", "In r²SCAN+rVV10, a gap as narrow as this crystal's is often half the real one, or less.", "Spin–orbit coupling takes the ground state's density of states at the Fermi level from 0.00 to 0.09 per eV per atom."]}, "run_times": {"this_property": ["Our DFT code, r²SCAN single point, 2 runs (6 atoms): 6 s (75 k-points) and 8 s (405 k-points) on 4 vCPUs (AMD EPYC).", "Our DFT code, r²SCAN single point with band energies, 3 runs (6 atoms, 196 k-points): from 8 s (bands at 12 k-points) to 12 s (bands at 77 k-points) on 4 vCPUs (AMD EPYC), summing to 28 s.", "Our DFT code, r²SCAN DFPT Γ-point phonons, permittivity and Born charges with their ground state (6 atoms, 405 k-points, 1,372-point k-mesh for the density and further k-points of its own for the field's response): 2.2 min on 16 vCPUs (AMD EPYC)."]}}